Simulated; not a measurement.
{"formula": "Cu2InGaTe2Se2", "space_group": "C2", "property": "band gap", "method": {"name": "HSE06, without phonons or spin–orbit coupling, but for the values that name the coupling", "program": "dft", "known_error": "In our tests on 80 compounds of Cu or Ag, HSE06 missed the measured gap by 0.35 eV on average, and was usually too narrow."}, "notes": ["The change that spin–orbit coupling makes to the gap is from HSE06 made self-consistent with it.", "The remaining notes are on the crystal's structure and ground state.", "The ground state's two gaps alone don't show whether spin–orbit coupling has inverted the bands."], "structure": {"cell": {"a": 8.336, "b": 11.744, "c": 5.893, "beta": 134.89}, "sites": [["Cu", "2a", 0, 0, 0], ["Cu", "2b", 0, 0.2748, 0.5], ["In", "2a", 0, 0.5055, 0], ["Ga", "2b", 0, 0.769, 0.5], ["Te", "4c", 0.2236, 0.1433, 0.9858], ["Se", "4c", 0.2354, 0.8826, 0.4725]], "relaxed_in": "r²SCAN+rVV10", "starting_structure": "a calculated one from the Materials Project"}, "values": {"band_gap_eV": 0.98, "gap_type": "direct", "valence_top_at": "Γ", "conduction_bottom_at": "Γ", "least_direct_gap_eV": 0.98, "band_gap_with_spin_orbit_eV": 0.81, "least_direct_gap_with_spin_orbit_eV": 0.81}, "ground_state": {"method": "r²SCAN+rVV10", "program": "dft", "energy_above_hull_meV_per_atom": 34, "band_gap_eV": 0.35, "band_gap_with_spin_orbit_eV": 0.24, "magnetic_order": "none"}, "run_times": {"this_property": ["HSE06 single point with band energies, 2 runs (8 atoms, bands at 2 k-points): 19 s (45 k-points) and 37 s (75 k-points) on 16 vCPUs (AMD EPYC).", "HSE06 single point, 2 runs (8 atoms): 32 s (45 k-points) and 62 s (75 k-points) on 16 vCPUs (AMD EPYC).", "HSE06+SOC single point (8 atoms, 45 k-points): 91 s on 16 vCPUs (AMD EPYC).", "HSE06+SOC single point with band energies (8 atoms, 45 k-points, bands at 5 k-points): 3.6 min on 16 vCPUs (AMD EPYC).", "Together these used 2.0 vCPU-hours."]}}